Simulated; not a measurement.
{"formula": "BiAlO3", "space_group": "C2/c", "property": "electric field gradients and quadrupole couplings", "method": {"name": "r²SCAN", "program": "dft", "known_error": "In our tests on 74 crystals, 83 quadrupole couplings of various elements lay typically 10% from the measured ones, and within 25% four times in five, though small ones can be far off."}, "notes": ["The gradients are for atoms at rest. Vzz is the tensor's principal value of largest size. A coupling is the size of eQVzz/h, for the isotope's tabulated quadrupole moment Q (Stone, IAEA, INDC(NDS)-0833, 2021, and for Bi arXiv:2503.19488). A site's number counts its element's sites in the structure's order. The gradients are calculated with harder PAW data than usual, which can change the gradients at elements other than Bi by about a tenth.", "Spin–orbit coupling is left out, which can move the gradients at and beside Bi. In our tests it moved some heavy elements' by next to nothing, and Bi's in Bi₂Se₃ by over half.", "The remaining notes are on the crystal's structure and ground state.", "With spin–orbit coupling a gap in r²SCAN is usually too narrow, so it needn't be nearer the real one than the gap without."], "caution": "Some of these results are doubtful; see the notes after them.", "values": {"sites": {"Bi": {"Vzz_1e21_V_per_m2": -27.6, "asymmetry": 0.15, "Vzz_axis": "at 50° to its shortest bond (to O)", "isotope": "209Bi", "quadrupole_coupling_size_MHz": 282, "highest_NQR_line_MHz": 46.9}, "Al1": {"Vzz_1e21_V_per_m2": 1.4, "asymmetry": 0.9, "isotope": "27Al", "quadrupole_coupling_size_MHz": 4.98, "highest_NQR_line_MHz": 1.34}, "Al2": {"Vzz_1e21_V_per_m2": 0.37, "asymmetry": 0.38, "isotope": "27Al", "quadrupole_coupling_size_MHz": 1.31, "highest_NQR_line_MHz": 0.382}, "O1": {"Vzz_1e21_V_per_m2": -2.2, "asymmetry": 0.19, "isotope": "17O", "quadrupole_coupling_size_MHz": 1.36, "highest_NQR_line_MHz": 0.406}, "O2": {"Vzz_1e21_V_per_m2": -2.48, "asymmetry": 0.38, "isotope": "17O", "quadrupole_coupling_size_MHz": 1.54, "highest_NQR_line_MHz": 0.449}, "O3": {"Vzz_1e21_V_per_m2": -3.3, "asymmetry": 0.29, "isotope": "17O", "quadrupole_coupling_size_MHz": 2.04, "highest_NQR_line_MHz": 0.602}}}, "structure": {"cell": {"a": 9.248, "b": 5.395, "c": 9.315, "beta": 108.83}, "sites": [["Bi", "8f", 0.132, 0.2108, 0.6316], ["Al", "4c", 0.25, 0.25, 0], ["Al", "4e", 0, 0.2484, 0.25], ["O", "8f", 0.096, 0.2114, 0.0964], ["O", "8f", 0.1396, 0.0214, 0.8518], ["O", "8f", 0.1453, 0.478, 0.3658]], "relaxed_in": "r²SCAN", "starting_structure": "a calculated one from the Alexandria database"}, "ground_state": {"method": "r²SCAN", "program": "dft", "energy_above_hull_meV_per_atom": 67, "magnetic_order": "none"}, "notes_on_the_results": {"notes": ["By Löwdin's projections, Bi's p orbital along the axis of Vzz holds 0.56 electrons, and the two across it 0.49 each on average. These counts move charge from anions to cations, so they compare only between sites with like neighbours, and to about 0.03 electron. In our tests an imbalance of under 0.2 electron followed the gradient poorly.", "Where the asymmetry is near 1, Vzz's sign and axis say little.", "The remaining notes are on the crystal's structure and ground state.", "Another structure of this formula, one built by analogy with a form of BiGaO₃, in space group Pcca, lies 21 meV per atom below the crystal.", "Another structure of this formula, a measured one (COD 4002369) in space group R3c, lies 14 meV per atom below the crystal.", "Without spin–orbit coupling, a wide gap in r²SCAN of an oxide of Bi is typically within about 10% of the measured edge of absorption."]}, "run_times": {"this_property": ["r²SCAN single point with electric field gradients (20 atoms, 196 k-points, 800 eV cutoff): 17 s on 16 vCPUs (AMD EPYC).", "r²SCAN single point (20 atoms, 196 k-points): 10 s on 16 vCPUs (AMD EPYC).", "Together these used 7.2 vCPU-minutes."]}}